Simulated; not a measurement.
{"formula": "Ba2AlRuO6", "space_group": "Fm-3m", "property": "Bader charges", "method": {"name": "r²SCAN, with Bader's analysis of the density", "program": "our DFT code", "known_error": "In our tests on over 100 crystals, our DFT code's and VASP's mean charges of an element differed by 0.01 e in the median, and by about 0.3 e at most, in perchlorates, where our DFT code's match a calculation with all the electrons."}, "notes": ["A Bader charge is not an oxidation state: in a salt it's usually smaller, and in an alloy it also counts how the atoms share the space.", "Our own script averages the atoms' charges, and gives any maximum of the density on a bond between two like atoms of a non-metal or metalloid to those atoms.", "The remaining notes are on the crystal's structure and ground state.", "r²SCAN can choose the wrong magnetic order, or give one to a crystal that really has none."], "caution": "The crystal's structure or ground state is in some doubt; see the notes after the results.", "structure": {"cell": {"a": 7.894}, "sites": [["Ba", "8c", 0.25, 0.25, 0.25], ["Al", "4a", 0, 0, 0], ["Ru", "4b", 0.5, 0.5, 0.5], ["O", "24e", 0.2485, 0, 0]], "relaxed_in": "r²SCAN", "starting_structure": "a calculated one from the Alexandria database"}, "values": {"mean_charges_e": {"Ba": 1.58, "Al": 2.59, "Ru": 2.06, "O": -1.3}, "mean_basin_volumes_Å3": {"Ba": 19.6, "Al": 3.4, "Ru": 9.8, "O": 11.8}}, "ground_state": {"method": "r²SCAN", "program": "our DFT code", "energy_above_hull_meV_per_atom": 28, "magnetic_order": "antiferromagnetic"}, "notes_on_the_results": {"notes": ["The remaining notes are on the crystal's structure and ground state.", "The crystal lies 28 meV per atom above another structure of this formula, one from our own calculations in space group P-3m1.", "Without a U, the gap in r²SCAN of a compound with moments on an open d shell can be several times too narrow.", "The ground state leaves out spin–orbit coupling, which is strong on Ru, and can change or remove the moments, and with them the order and any gap."]}, "run_times": {"this_property": ["Our DFT code, r²SCAN single point with Bader charges (20 atoms, 150 k-points, spin-polarised): 66 s on 4 vCPUs (AMD EPYC)."]}}